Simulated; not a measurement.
{"material": "amorphous Ga₀.₈B₀.₂O₀.₉₁N₀.₃₉ on GaN", "family": "amorphous insulators on GaN and silicon carbide", "design": {"channel": "GaN", "host": "Ga", "guest": "B", "share": 0.2, "nitrogen": 0.3}, "what": "one periodic stack of amorphous Ga₀.₈B₀.₂O₀.₉₁N₀.₃₉ and GaN(0001), with two interfaces", "formula": "Ga168B12H18N146O60", "method": "Quenched from the melt with the learned potential PET-MAD, and partly relaxed in r²SCAN with the channel's inner planes held. The barriers use this stack's line-up, HSE06 edges for the channel, and dielectric-dependent PBE0 edges for the vibrating glass. The channel is two mirrored halves, whose backs are capped with hydrogen and face each other across a gap.", "check_against_measurements": {"summary": "Barriers for holes were compared with 18 photoemission values from three groups, mostly of simple oxides on GaN. A change of insulator within one group's values was 0.63 eV off, against 1.03 eV for predicting no change, but among the metal oxides alone it was hardly better than predicting no change. Barriers for electrons failed the same check (1.6 eV off, no better than no change), and oxynitrides, the interface's own dipole and the other properties are unchecked.", "properties": {"barrier for holes": {"bar": "missed, with an error in a change of 0.63 eV, where 0.5 was allowed and predicting no change gives 1.03", "least_change_taken_as_resolved": "0.65 eV"}}, "failed": {"barrier for electrons": "an error in a change of 1.63 eV, against a bar of 0.50 and 1.60 for predicting no change"}}, "known_limit": "Against 12 measured cases on GaN and SiC, ten of this method's conduction edges were within about 0.8 eV, as often high as low. MgO's was about 3 eV too low, and that of an oxide of Al and Ti 1.5 eV too high. So a change in the barrier for electrons between insulators was no better than predicting none.", "caveats": ["By our own rule, a cell is partly crystallised if its cations' strongest Bragg peak is over half a perfect crystal's. Glassy ones have 0.15 to 0.4 of it, and some lie between.", "The hybrid's gaps of these glasses can miss those of real films by about 2 eV either way. Silica's is 9.9 eV against a measured 8.9 (Afanas'ev and Stesmans, 2000), and MgO's barriers on GaN are 2.3 eV for holes and 0.1 for electrons, against a measured 1.2 and 2.8 (Supardan and colleagues, 2019)."], "against_photoemission": "This very pair wasn't compared. In the check's Ga₂O₃ on GaN, the insulator's conduction edge over the channel's valence edge is 0.38 eV below one group's measured value, and the barrier for holes is within 0.1 eV of one group's measured value. Nitrogen moves the valence edge, and this design may miss by another amount.", "quench_ps": 14.4, "partly_crystallised": false, "strongest_bragg_peak_of_the_cations": 0.255, "barriers_ev": {"electrons": 0.22, "holes": 0.595}, "r2scan_gap_at_one_k_point_ev": 1.647, "largest_force_left_ev_angstrom": 0.054, "structure_from_learned_potential": {"lattice_angstrom": [[9.567, 5.524, 0.0], [-9.567, 5.524, 0.0], [0.0, 0.0, 46.27]], "sites_fractional": [["Ga", 0.0071, 0.4939, 0.6065], ["Ga", 0.1694, 0.8305, 0.6037], ["Ga", 0.0097, 0.004, 0.6061], ["Ga", 0.1823, 0.3361, 0.6077], ["Ga", 0.3464, 0.6744, 0.6049], ["Ga", 0.3393, 0.1636, 0.607], ["Ga", 0.5013, 0.5048, 0.6058], ["Ga", 0.6754, 0.8414, 0.6048], ["Ga", 0.5081, 0.0082, 0.6074], ["Ga", 0.6741, 0.3419, 0.6074], ["Ga", 0.8372, 0.6653, 0.6066], ["Ga", 0.8462, 0.1782, 0.6055], ["N", 0.1727, 0.665, 0.5923], ["N", 0.3366, 0.9981, 0.592], ["N", 0.1756, 0.1669, 0.5922], ["N", 0.3388, 0.5055, 0.5914], ["N", 0.5097, 0.843, 0.592], ["N", 0.5036, 0.3362, 0.5943], ["N", 0.6717, 0.6694, 0.5931], ["N", 0.8431, 0.0072, 0.5926], ["N", 0.6765, 0.1758, 0.5927], ["N", 0.8424, 0.5026, 0.5927], ["N", 0.0019, 0.8333, 0.5924], ["N", 0.0148, 0.3341, 0.5914], ["Ga", 0.1671, 0.6657, 0.5502], ["Ga", 0.3342, 0.0001, 0.5501], ["Ga", 0.1678, 0.1671, 0.5504], ["Ga", 0.3329, 0.5, 0.5499], ["Ga", 0.5009, 0.8351, 0.55], ["Ga", 0.5003, 0.3333, 0.5509], ["Ga", 0.6674, 0.6669, 0.5504], ["Ga", 0.835, 0.0016, 0.5503], ["Ga", 0.6678, 0.1677, 0.5506], ["Ga", 0.8347, 0.5001, 0.5505], ["Ga", 0.9998, 0.8334, 0.5501], ["Ga", 0.0023, 0.3333, 0.55], ["N", 0.0, 0.5, 0.5364], ["N", 0.1667, 0.8333, 0.5364], ["N", 0.0, 0.0, 0.5364], ["N", 0.1667, 0.3333, 0.5364], ["N", 0.3333, 0.6667, 0.5364], ["N", 0.3333, 0.1667, 0.5364], ["N", 0.5, 0.5, 0.5364], ["N", 0.6667, 0.8333, 0.5364], ["N", 0.5, 0.0, 0.5364], ["N", 0.6667, 0.3333, 0.5364], ["N", 0.8333, 0.6667, 0.5364], ["N", 0.8333, 0.1667, 0.5364], ["Ga", 0.0, 0.5, 0.4941], ["Ga", 0.1667, 0.8333, 0.4941], ["Ga", 0.0, 0.0, 0.4941], ["Ga", 0.1667, 0.3333, 0.4941], ["Ga", 0.3333, 0.6667, 0.4941], ["Ga", 0.3333, 0.1667, 0.4941], ["Ga", 0.5, 0.5, 0.4941], ["Ga", 0.6667, 0.8333, 0.4941], ["Ga", 0.5, 0.0, 0.4941], ["Ga", 0.6667, 0.3333, 0.4941], ["Ga", 0.8333, 0.6667, 0.4941], ["Ga", 0.8333, 0.1667, 0.4941], ["N", 0.1667, 0.6667, 0.4803], ["N", 0.3333, 1.0, 0.4803], ["N", 0.1667, 0.1667, 0.4803], ["N", 0.3333, 0.5, 0.4803], ["N", 0.5, 0.8333, 0.4803], ["N", 0.5, 0.3333, 0.4803], ["N", 0.6667, 0.6667, 0.4803], ["N", 0.8333, 1.0, 0.4803], ["N", 0.6667, 0.1667, 0.4803], ["N", 0.8333, 0.5, 0.4803], ["N", 0.0, 0.8333, 0.4803], ["N", 1.0, 0.3333, 0.4803], ["Ga", 0.1667, 0.6667, 0.438], ["Ga", 0.3333, 1.0, 0.438], ["Ga", 0.1667, 0.1667, 0.438], ["Ga", 0.3333, 0.5, 0.438], ["Ga", 0.5, 0.8333, 0.438], ["Ga", 0.5, 0.3333, 0.438], ["Ga", 0.6667, 0.6667, 0.438], ["Ga", 0.8333, 1.0, 0.438], ["Ga", 0.6667, 0.1667, 0.438], ["Ga", 0.8333, 0.5, 0.438], ["Ga", 0.0, 0.8333, 0.438], ["Ga", 1.0, 0.3333, 0.438], ["N", 0.0, 0.5, 0.4242], ["N", 0.1667, 0.8333, 0.4242], ["N", 0.0, 0.0, 0.4242], ["N", 0.1667, 0.3333, 0.4242], ["N", 0.3333, 0.6667, 0.4242], ["N", 0.3333, 0.1667, 0.4242], ["N", 0.5, 0.5, 0.4242], ["N", 0.6667, 0.8333, 0.4242], ["N", 0.5, 0.0, 0.4242], ["N", 0.6667, 0.3333, 0.4242], ["N", 0.8333, 0.6667, 0.4242], ["N", 0.8333, 0.1667, 0.4242], ["Ga", 0.0, 0.5, 0.3819], ["Ga", 0.1667, 0.8333, 0.3819], ["Ga", 0.0, 0.0, 0.3819], ["Ga", 0.1667, 0.3333, 0.3819], ["Ga", 0.3333, 0.6667, 0.3819], ["Ga", 0.3333, 0.1667, 0.3819], ["Ga", 0.5, 0.5, 0.3819], ["Ga", 0.6667, 0.8333, 0.3819], ["Ga", 0.5, 0.0, 0.3819], ["Ga", 0.6667, 0.3333, 0.3819], ["Ga", 0.8333, 0.6667, 0.3819], ["Ga", 0.8333, 0.1667, 0.3819], ["N", 0.1667, 0.6667, 0.368], ["N", 0.3333, 1.0, 0.368], ["N", 0.1667, 0.1667, 0.368], ["N", 0.3333, 0.5, 0.368], ["N", 0.5, 0.8333, 0.368], ["N", 0.5, 0.3333, 0.368], ["N", 0.6667, 0.6667, 0.368], ["N", 0.8333, 1.0, 0.368], ["N", 0.6667, 0.1667, 0.368], ["N", 0.8333, 0.5, 0.368], ["N", 0.0, 0.8333, 0.368], ["N", 1.0, 0.3333, 0.368], ["H", 0.3333, 1.0, 0.346], ["H", 0.1667, 0.1667, 0.346], ["H", 0.3333, 0.5, 0.346], ["H", 0.5, 0.8333, 0.346], ["H", 0.6667, 0.6667, 0.346], ["H", 0.6667, 0.1667, 0.346], ["H", 0.8333, 0.5, 0.346], ["H", 0.0, 0.8333, 0.346], ["H", 1.0, 0.3333, 0.346], ["Ga", 0.9942, 0.4998, 0.9974], ["Ga", 0.1622, 0.8286, 0.9975], ["Ga", 0.9985, 0.0018, 0.9995], ["Ga", 0.1579, 0.3339, 0.0021], ["Ga", 0.3326, 0.6664, 0.0021], ["Ga", 0.3272, 0.1663, 0.0], ["Ga", 0.4945, 0.5011, 0.0005], ["Ga", 0.6708, 0.8384, 0.9992], ["Ga", 0.4961, 0.9966, 0.0015], ["Ga", 0.6602, 0.3326, 0.0006], ["Ga", 0.8279, 0.664, 0.9988], ["Ga", 0.8279, 0.1679, 0.001], ["N", 0.1623, 0.6647, 0.0128], ["N", 0.3271, 0.9974, 0.0123], ["N", 0.1632, 0.1681, 0.0142], ["N", 0.3277, 0.4979, 0.0147], ["N", 0.5011, 0.833, 0.0144], ["N", 0.494, 0.3329, 0.0141], ["N", 0.6627, 0.668, 0.0133], ["N", 0.8337, 0.0037, 0.014], ["N", 0.6601, 0.1656, 0.0145], ["N", 0.8291, 0.4977, 0.0138], ["N", 0.9986, 0.8331, 0.013], ["N", 0.9927, 0.3358, 0.0144], ["Ga", 0.1651, 0.6662, 0.0555], ["Ga", 0.3318, 0.9992, 0.0556], ["Ga", 0.1661, 0.1664, 0.0562], ["Ga", 0.3331, 0.4996, 0.0566], ["Ga", 0.5011, 0.8335, 0.0564], ["Ga", 0.4994, 0.3332, 0.0561], ["Ga", 0.6667, 0.6671, 0.0557], ["Ga", 0.8337, 0.0004, 0.0561], ["Ga", 0.6662, 0.1669, 0.0564], ["Ga", 0.8334, 0.5, 0.0557], ["Ga", 0.0, 0.8331, 0.0553], ["Ga", 0.9988, 0.3343, 0.0563], ["N", 0.0, 0.5, 0.07], ["N", 0.1667, 0.8333, 0.07], ["N", 0.0, 0.0, 0.07], ["N", 0.1667, 0.3333, 0.07], ["N", 0.3333, 0.6667, 0.07], ["N", 0.3333, 0.1667, 0.07], ["N", 0.5, 0.5, 0.07], ["N", 0.6667, 0.8333, 0.07], ["N", 0.5, 0.0, 0.07], ["N", 0.6667, 0.3333, 0.07], ["N", 0.8333, 0.6667, 0.07], ["N", 0.8333, 0.1667, 0.07], ["Ga", 0.0, 0.5, 0.1123], ["Ga", 0.1667, 0.8333, 0.1123], ["Ga", 0.0, 0.0, 0.1123], ["Ga", 0.1667, 0.3333, 0.1123], ["Ga", 0.3333, 0.6667, 0.1123], ["Ga", 0.3333, 0.1667, 0.1123], ["Ga", 0.5, 0.5, 0.1123], ["Ga", 0.6667, 0.8333, 0.1123], ["Ga", 0.5, 0.0, 0.1123], ["Ga", 0.6667, 0.3333, 0.1123], ["Ga", 0.8333, 0.6667, 0.1123], ["Ga", 0.8333, 0.1667, 0.1123], ["N", 0.1667, 0.6667, 0.1261], ["N", 0.3333, 1.0, 0.1261], ["N", 0.1667, 0.1667, 0.1261], ["N", 0.3333, 0.5, 0.1261], ["N", 0.5, 0.8333, 0.1261], ["N", 0.5, 0.3333, 0.1261], ["N", 0.6667, 0.6667, 0.1261], ["N", 0.8333, 1.0, 0.1261], ["N", 0.6667, 0.1667, 0.1261], ["N", 0.8333, 0.5, 0.1261], ["N", 0.0, 0.8333, 0.1261], ["N", 1.0, 0.3333, 0.1261], ["Ga", 0.1667, 0.6667, 0.1684], ["Ga", 0.3333, 1.0, 0.1684], ["Ga", 0.1667, 0.1667, 0.1684], ["Ga", 0.3333, 0.5, 0.1684], ["Ga", 0.5, 0.8333, 0.1684], ["Ga", 0.5, 0.3333, 0.1684], ["Ga", 0.6667, 0.6667, 0.1684], ["Ga", 0.8333, 1.0, 0.1684], ["Ga", 0.6667, 0.1667, 0.1684], ["Ga", 0.8333, 0.5, 0.1684], ["Ga", 0.0, 0.8333, 0.1684], ["Ga", 1.0, 0.3333, 0.1684], ["N", 0.0, 0.5, 0.1822], ["N", 0.1667, 0.8333, 0.1822], ["N", 0.0, 0.0, 0.1822], ["N", 0.1667, 0.3333, 0.1822], ["N", 0.3333, 0.6667, 0.1822], ["N", 0.3333, 0.1667, 0.1822], ["N", 0.5, 0.5, 0.1822], ["N", 0.6667, 0.8333, 0.1822], ["N", 0.5, 0.0, 0.1822], ["N", 0.6667, 0.3333, 0.1822], ["N", 0.8333, 0.6667, 0.1822], ["N", 0.8333, 0.1667, 0.1822], ["Ga", 0.0, 0.5, 0.2245], ["Ga", 0.1667, 0.8333, 0.2245], ["Ga", 0.0, 0.0, 0.2245], ["Ga", 0.1667, 0.3333, 0.2245], ["Ga", 0.3333, 0.6667, 0.2245], ["Ga", 0.3333, 0.1667, 0.2245], ["Ga", 0.5, 0.5, 0.2245], ["Ga", 0.6667, 0.8333, 0.2245], ["Ga", 0.5, 0.0, 0.2245], ["Ga", 0.6667, 0.3333, 0.2245], ["Ga", 0.8333, 0.6667, 0.2245], ["Ga", 0.8333, 0.1667, 0.2245], ["N", 0.1667, 0.6667, 0.2384], ["N", 0.3333, 1.0, 0.2384], ["N", 0.1667, 0.1667, 0.2384], ["N", 0.3333, 0.5, 0.2384], ["N", 0.5, 0.8333, 0.2384], ["N", 0.5, 0.3333, 0.2384], ["N", 0.6667, 0.6667, 0.2384], ["N", 0.8333, 1.0, 0.2384], ["N", 0.6667, 0.1667, 0.2384], ["N", 0.8333, 0.5, 0.2384], ["N", 0.0, 0.8333, 0.2384], ["N", 1.0, 0.3333, 0.2384], ["H", 0.3333, 1.0, 0.2604], ["H", 0.1667, 0.1667, 0.2604], ["H", 0.3333, 0.5, 0.2604], ["H", 0.5, 0.8333, 0.2604], ["H", 0.6667, 0.6667, 0.2604], ["H", 0.6667, 0.1667, 0.2604], ["H", 0.8333, 0.5, 0.2604], ["H", 0.0, 0.8333, 0.2604], ["H", 1.0, 0.3333, 0.2604], ["Ga", 0.6204, 0.9974, 0.8875], ["N", 0.4936, 0.6768, 0.915], ["O", 0.1265, 0.3248, 0.9621], ["O", 0.9431, 0.4045, 0.747], ["Ga", 0.948, 0.2228, 0.8797], ["Ga", 0.5413, 0.7326, 0.668], ["O", 0.6756, 0.3602, 0.7566], ["N", 0.3833, 0.6737, 0.8644], ["B", 0.4074, 0.8023, 0.8496], ["O", 0.9578, 0.1546, 0.9169], ["B", 0.8512, 0.7768, 0.7717], ["O", 0.9577, 0.377, 0.8998], ["Ga", 0.3465, 0.5244, 0.9369], ["O", 0.2537, 0.4111, 0.7936], ["O", 0.9777, 0.8135, 0.6995], ["O", 0.3009, 0.0878, 0.843], ["Ga", 0.8071, 0.8218, 0.7073], ["O", 0.8316, 0.4977, 0.7038], ["O", 0.3229, 0.9615, 0.6837], ["N", 0.8296, 0.6612, 0.9586], ["Ga", 0.5387, 0.2492, 0.7846], ["Ga", 0.9713, 0.3194, 0.9402], ["B", 0.016, 0.8109, 0.7295], ["Ga", 0.9347, 0.7769, 0.8794], ["Ga", 0.5198, 0.5256, 0.7153], ["O", 0.3627, 0.699, 0.6452], ["Ga", 0.9145, 0.5026, 0.8821], ["N", 0.0649, 0.902, 0.8538], ["O", 0.4402, 0.8577, 0.9059], ["O", 0.1492, 0.9276, 0.7393], ["O", 0.4646, 0.4799, 0.9607], ["O", 0.6414, 0.1461, 0.9074], ["O", 0.9491, 0.5189, 0.7975], ["N", 0.4974, 0.5677, 0.7528], ["O", 0.6875, 0.8706, 0.6448], ["Ga", 0.6843, 0.0241, 0.7131], ["O", 0.6618, 0.6745, 0.8809], ["O", 0.7434, 0.4477, 0.9003], ["Ga", 0.126, 0.6518, 0.9329], ["O", 0.3541, 0.6723, 0.9625], ["Ga", 0.0053, 0.8272, 0.6601], ["O", 0.8063, 0.6408, 0.7797], ["N", 0.5123, 0.0543, 0.6463], ["N", 0.2416, 0.6036, 0.9106], ["N", 0.5062, 0.0738, 0.8009], ["Ga", 0.049, 0.6762, 0.8263], ["B", 0.6103, 0.3791, 0.8886], ["N", 0.3517, 0.8156, 0.7489], ["N", 0.8643, 0.8813, 0.7917], ["Ga", 0.5954, 0.2692, 0.7208], ["Ga", 0.8825, 0.3637, 0.7093], ["Ga", 0.1828, 0.518, 0.8731], ["O", 0.2682, 0.3407, 0.9199], ["O", 0.5291, 0.8565, 0.6969], ["N", 0.0261, 0.3345, 0.6917], ["O", 0.8895, 0.8141, 0.7432], ["O", 0.0172, 0.689, 0.7419], ["Ga", 0.7228, 0.5195, 0.6757], ["O", 0.7771, 0.1242, 0.8621], ["Ga", 0.4191, 0.4189, 0.7796], ["Ga", 0.514, 0.9552, 0.7709], ["N", 0.7041, 0.2008, 0.7013], ["Ga", 0.923, 0.0875, 0.7875], ["N", 0.6423, 0.3265, 0.9586], ["N", 0.8654, 0.2022, 0.6478], ["O", 0.2175, 0.6675, 0.6961], ["Ga", 0.1915, 0.3069, 0.8269], ["O", 0.7059, 0.893, 0.9018], ["Ga", 0.8077, 0.4948, 0.9451], ["B", 0.6268, 0.7444, 0.9005], ["B", 0.9857, 0.3395, 0.6604], ["O", 0.7555, 0.0276, 0.8071], ["O", 0.3575, 0.4993, 0.688], ["B", 0.8986, 0.3779, 0.8067], ["O", 0.8673, 0.6311, 0.8442], ["N", 0.6559, 0.6677, 0.6908], ["O", 0.6747, 0.0087, 0.7516], ["Ga", 0.085, 0.3792, 0.7675], ["Ga", 0.2836, 0.1221, 0.7328], ["N", 0.3945, 0.3957, 0.8495], ["Ga", 0.6824, 0.1972, 0.6606], ["Ga", 0.4812, 0.3335, 0.9449], ["N", 0.2428, 0.3301, 0.6462], ["O", 0.1999, 0.1059, 0.8866], ["O", 0.2224, 0.5122, 0.7442], ["O", 0.3695, 0.2376, 0.7673], ["Ga", 0.6415, 0.1604, 0.9455], ["O", 0.8424, 0.6663, 0.6473], ["N", 0.8441, 0.0075, 0.7008], ["O", 0.4932, 0.3373, 0.9045], ["Ga", 0.2913, 0.2963, 0.8833], ["Ga", 0.0213, 0.1642, 0.7144], ["B", 0.3911, 0.7108, 0.8992], ["O", 0.4827, 0.5377, 0.6453], ["O", 0.1365, 0.7878, 0.6437], ["Ga", 0.1846, 0.8067, 0.7627], ["B", 0.3882, 0.0393, 0.66], ["Ga", 0.3621, 0.8519, 0.7075], ["O", 0.5499, 0.3865, 0.6996], ["O", 0.5396, 0.922, 0.8501], ["Ga", 0.153, 0.1825, 0.9438], ["N", 0.9816, 0.4909, 0.9545], ["O", 0.5083, 0.9892, 0.9614], ["B", 0.5048, 0.3705, 0.8397], ["B", 0.3558, 0.4496, 0.6591], ["O", 0.8128, 0.1844, 0.9609], ["O", 0.4424, 0.105, 0.7325], ["N", 0.0393, 0.471, 0.6461], ["O", 0.0795, 0.1239, 0.8111], ["Ga", 0.0351, 0.9343, 0.8154], ["N", 0.1394, 0.8409, 0.8003], ["Ga", 0.6746, 0.834, 0.8047], ["O", 0.05, 0.5475, 0.8527], ["N", 0.192, 0.1768, 0.7063], ["O", 0.147, 0.807, 0.9555], ["Ga", 0.1927, 0.1594, 0.666], ["O", 0.9177, 0.8599, 0.9116], ["N", 0.0149, 0.0016, 0.6482], ["O", 0.0099, 0.1914, 0.7544], ["N", 0.0088, 0.0041, 0.9583], ["O", 0.5984, 0.3628, 0.8586], ["O", 0.6914, 0.3665, 0.6479], ["N", 0.5489, 0.3993, 0.8091], ["O", 0.7679, 0.3054, 0.8174], ["Ga", 0.1792, 0.6526, 0.6573], ["Ga", 0.8567, 0.0259, 0.6595], ["O", 0.5019, 0.7898, 0.7899], ["Ga", 0.3991, 0.6653, 0.7587], ["O", 0.0039, 0.6722, 0.902], ["Ga", 0.5068, 0.83, 0.944], ["Ga", 0.8673, 0.5172, 0.758], ["Ga", 0.7235, 0.5723, 0.8169], ["Ga", 0.8486, 0.9674, 0.9327], ["Ga", 0.1971, 0.4923, 0.7049], ["Ga", 0.3237, 0.9674, 0.8195], ["Ga", 0.6767, 0.1146, 0.8275], ["B", 0.1898, 0.031, 0.8626], ["O", 0.626, 0.6709, 0.8242], ["O", 0.3168, 0.1829, 0.9594], ["O", 0.2986, 0.8052, 0.8372], ["N", 0.1322, 0.327, 0.8636], ["O", 0.3224, 0.1128, 0.6476], ["O", 0.9809, 0.3181, 0.8018], ["Ga", 0.987, 0.8235, 0.9455], ["O", 0.6855, 0.875, 0.9591], ["Ga", 0.5028, 0.5992, 0.8559]]}, "structure_after_r2scan": {"lattice_angstrom": [[9.567, 5.524, 0.0], [-9.567, 5.524, 0.0], [0.0, 0.0, 46.27]], "sites_fractional": [["Ga", 0.0067, 0.492, 0.6069], ["Ga", 0.1692, 0.8287, 0.6041], ["Ga", 0.0095, 0.0023, 0.6064], ["Ga", 0.183, 0.3348, 0.6079], ["Ga", 0.3462, 0.673, 0.6052], ["Ga", 0.3391, 0.1618, 0.6072], ["Ga", 0.5014, 0.5033, 0.6061], ["Ga", 0.675, 0.8398, 0.6051], ["Ga", 0.5078, 0.0072, 0.6076], ["Ga", 0.6742, 0.3404, 0.6077], ["Ga", 0.837, 0.6636, 0.6069], ["Ga", 0.8461, 0.1764, 0.6059], ["N", 0.1725, 0.6635, 0.5924], ["N", 0.3363, 0.9966, 0.5921], ["N", 0.1756, 0.1653, 0.5924], ["N", 0.3393, 0.5044, 0.5915], ["N", 0.5097, 0.8418, 0.5922], ["N", 0.5036, 0.3348, 0.5944], ["N", 0.6717, 0.6682, 0.5933], ["N", 0.843, 0.0057, 0.5927], ["N", 0.6767, 0.1746, 0.5929], ["N", 0.8422, 0.5012, 0.5929], ["N", 0.002, 0.8318, 0.5926], ["N", 0.0147, 0.3326, 0.5916], ["Ga", 0.1671, 0.6655, 0.5503], ["Ga", 0.334, 0.9999, 0.5502], ["Ga", 0.1678, 0.1669, 0.5505], ["Ga", 0.333, 0.5, 0.55], ["Ga", 0.501, 0.835, 0.5502], ["Ga", 0.5003, 0.3332, 0.551], ["Ga", 0.6673, 0.6667, 0.5505], ["Ga", 0.835, 0.0015, 0.5504], ["Ga", 0.668, 0.1678, 0.5507], ["Ga", 0.8346, 0.5, 0.5506], ["Ga", 0.9998, 0.8332, 0.5503], ["Ga", 0.0023, 0.3332, 0.5502], ["N", 0.0, 0.5, 0.5364], ["N", 0.1667, 0.8333, 0.5364], ["N", 0.0, 0.0, 0.5364], ["N", 0.1667, 0.3333, 0.5364], ["N", 0.3333, 0.6667, 0.5364], ["N", 0.3333, 0.1667, 0.5364], ["N", 0.5, 0.5, 0.5364], ["N", 0.6667, 0.8333, 0.5364], ["N", 0.5, 0.0, 0.5364], ["N", 0.6667, 0.3333, 0.5364], ["N", 0.8333, 0.6667, 0.5364], ["N", 0.8333, 0.1667, 0.5364], ["Ga", 0.0, 0.5, 0.4941], ["Ga", 0.1667, 0.8333, 0.4941], ["Ga", 0.0, 0.0, 0.4941], ["Ga", 0.1667, 0.3333, 0.4941], ["Ga", 0.3333, 0.6667, 0.4941], ["Ga", 0.3333, 0.1667, 0.4941], ["Ga", 0.5, 0.5, 0.4941], ["Ga", 0.6667, 0.8333, 0.4941], ["Ga", 0.5, 0.0, 0.4941], ["Ga", 0.6667, 0.3333, 0.4941], ["Ga", 0.8333, 0.6667, 0.4941], ["Ga", 0.8333, 0.1667, 0.4941], ["N", 0.1667, 0.6667, 0.4803], ["N", 0.3333, 1.0, 0.4803], ["N", 0.1667, 0.1667, 0.4803], ["N", 0.3333, 0.5, 0.4803], ["N", 0.5, 0.8333, 0.4803], ["N", 0.5, 0.3333, 0.4803], ["N", 0.6667, 0.6667, 0.4803], ["N", 0.8333, 1.0, 0.4803], ["N", 0.6667, 0.1667, 0.4803], ["N", 0.8333, 0.5, 0.4803], ["N", 0.0, 0.8333, 0.4803], ["N", 1.0, 0.3333, 0.4803], ["Ga", 0.1667, 0.6667, 0.438], ["Ga", 0.3333, 1.0, 0.438], ["Ga", 0.1667, 0.1667, 0.438], ["Ga", 0.3333, 0.5, 0.438], ["Ga", 0.5, 0.8333, 0.438], ["Ga", 0.5, 0.3333, 0.438], ["Ga", 0.6667, 0.6667, 0.438], ["Ga", 0.8333, 1.0, 0.438], ["Ga", 0.6667, 0.1667, 0.438], ["Ga", 0.8333, 0.5, 0.438], ["Ga", 0.0, 0.8333, 0.438], ["Ga", 1.0, 0.3333, 0.438], ["N", 0.0, 0.5, 0.4242], ["N", 0.1667, 0.8333, 0.4242], ["N", 0.0, 0.0, 0.4242], ["N", 0.1667, 0.3333, 0.4242], ["N", 0.3333, 0.6667, 0.4242], ["N", 0.3333, 0.1667, 0.4242], ["N", 0.5, 0.5, 0.4242], ["N", 0.6667, 0.8333, 0.4242], ["N", 0.5, 0.0, 0.4242], ["N", 0.6667, 0.3333, 0.4242], ["N", 0.8333, 0.6667, 0.4242], ["N", 0.8333, 0.1667, 0.4242], ["Ga", 0.0, 0.5, 0.3819], ["Ga", 0.1667, 0.8333, 0.3819], ["Ga", 0.0, 0.0, 0.3819], ["Ga", 0.1667, 0.3333, 0.3819], ["Ga", 0.3333, 0.6667, 0.3819], ["Ga", 0.3333, 0.1667, 0.3819], ["Ga", 0.5, 0.5, 0.3819], ["Ga", 0.6667, 0.8333, 0.3819], ["Ga", 0.5, 0.0, 0.3819], ["Ga", 0.6667, 0.3333, 0.3819], ["Ga", 0.8333, 0.6667, 0.3819], ["Ga", 0.8333, 0.1667, 0.3819], ["N", 0.1667, 0.6667, 0.368], ["N", 0.3333, 1.0, 0.368], ["N", 0.1667, 0.1667, 0.368], ["N", 0.3333, 0.5, 0.368], ["N", 0.5, 0.8333, 0.368], ["N", 0.5, 0.3333, 0.368], ["N", 0.6667, 0.6667, 0.368], ["N", 0.8333, 1.0, 0.368], ["N", 0.6667, 0.1667, 0.368], ["N", 0.8333, 0.5, 0.368], ["N", 0.0, 0.8333, 0.368], ["N", 1.0, 0.3333, 0.368], ["H", 0.3333, 1.0, 0.346], ["H", 0.1667, 0.1667, 0.346], ["H", 0.3333, 0.5, 0.346], ["H", 0.5, 0.8333, 0.346], ["H", 0.6667, 0.6667, 0.346], ["H", 0.6667, 0.1667, 0.346], ["H", 0.8333, 0.5, 0.346], ["H", 0.0, 0.8333, 0.346], ["H", 1.0, 0.3333, 0.346], ["Ga", 0.9912, 0.4986, 0.9973], ["Ga", 0.1594, 0.8277, 0.9974], ["Ga", 0.9956, 0.0005, 0.9995], ["Ga", 0.1551, 0.3326, 0.002], ["Ga", 0.3299, 0.6653, 0.0023], ["Ga", 0.3242, 0.1656, 0.0001], ["Ga", 0.4916, 0.5001, 0.0005], ["Ga", 0.6678, 0.8376, 0.9991], ["Ga", 0.4934, 0.9955, 0.0014], ["Ga", 0.6569, 0.3312, 0.0006], ["Ga", 0.8248, 0.6626, 0.9988], ["Ga", 0.8251, 0.1673, 0.0009], ["N", 0.1598, 0.6641, 0.0128], ["N", 0.3246, 0.9967, 0.0123], ["N", 0.1603, 0.167, 0.0143], ["N", 0.3248, 0.4967, 0.0148], ["N", 0.4987, 0.8324, 0.0145], ["N", 0.4914, 0.3322, 0.0141], ["N", 0.6599, 0.6673, 0.0133], ["N", 0.8311, 0.0031, 0.0139], ["N", 0.6576, 0.1647, 0.0145], ["N", 0.8264, 0.4965, 0.0138], ["N", 0.9961, 0.8321, 0.013], ["N", 0.9902, 0.3349, 0.0144], ["Ga", 0.1647, 0.6662, 0.0555], ["Ga", 0.3314, 0.9991, 0.0555], ["Ga", 0.1657, 0.1664, 0.0562], ["Ga", 0.3326, 0.4994, 0.0566], ["Ga", 0.5009, 0.8334, 0.0564], ["Ga", 0.4992, 0.3333, 0.0561], ["Ga", 0.6663, 0.6671, 0.0556], ["Ga", 0.8334, 0.0004, 0.056], ["Ga", 0.6658, 0.1669, 0.0564], ["Ga", 0.8331, 0.4998, 0.0556], ["Ga", 0.9997, 0.833, 0.0553], ["Ga", 0.9984, 0.3343, 0.0562], ["N", 0.0, 0.5, 0.07], ["N", 0.1667, 0.8333, 0.07], ["N", 0.0, 0.0, 0.07], ["N", 0.1667, 0.3333, 0.07], ["N", 0.3333, 0.6667, 0.07], ["N", 0.3333, 0.1667, 0.07], ["N", 0.5, 0.5, 0.07], ["N", 0.6667, 0.8333, 0.07], ["N", 0.5, 0.0, 0.07], ["N", 0.6667, 0.3333, 0.07], ["N", 0.8333, 0.6667, 0.07], ["N", 0.8333, 0.1667, 0.07], ["Ga", 0.0, 0.5, 0.1123], ["Ga", 0.1667, 0.8333, 0.1123], ["Ga", 0.0, 0.0, 0.1123], ["Ga", 0.1667, 0.3333, 0.1123], ["Ga", 0.3333, 0.6667, 0.1123], ["Ga", 0.3333, 0.1667, 0.1123], ["Ga", 0.5, 0.5, 0.1123], ["Ga", 0.6667, 0.8333, 0.1123], ["Ga", 0.5, 0.0, 0.1123], ["Ga", 0.6667, 0.3333, 0.1123], ["Ga", 0.8333, 0.6667, 0.1123], ["Ga", 0.8333, 0.1667, 0.1123], ["N", 0.1667, 0.6667, 0.1261], ["N", 0.3333, 1.0, 0.1261], ["N", 0.1667, 0.1667, 0.1261], ["N", 0.3333, 0.5, 0.1261], ["N", 0.5, 0.8333, 0.1261], ["N", 0.5, 0.3333, 0.1261], ["N", 0.6667, 0.6667, 0.1261], ["N", 0.8333, 1.0, 0.1261], ["N", 0.6667, 0.1667, 0.1261], ["N", 0.8333, 0.5, 0.1261], ["N", 0.0, 0.8333, 0.1261], ["N", 1.0, 0.3333, 0.1261], ["Ga", 0.1667, 0.6667, 0.1684], ["Ga", 0.3333, 1.0, 0.1684], ["Ga", 0.1667, 0.1667, 0.1684], ["Ga", 0.3333, 0.5, 0.1684], ["Ga", 0.5, 0.8333, 0.1684], ["Ga", 0.5, 0.3333, 0.1684], ["Ga", 0.6667, 0.6667, 0.1684], ["Ga", 0.8333, 1.0, 0.1684], ["Ga", 0.6667, 0.1667, 0.1684], ["Ga", 0.8333, 0.5, 0.1684], ["Ga", 0.0, 0.8333, 0.1684], ["Ga", 1.0, 0.3333, 0.1684], ["N", 0.0, 0.5, 0.1822], ["N", 0.1667, 0.8333, 0.1822], ["N", 0.0, 0.0, 0.1822], ["N", 0.1667, 0.3333, 0.1822], ["N", 0.3333, 0.6667, 0.1822], ["N", 0.3333, 0.1667, 0.1822], ["N", 0.5, 0.5, 0.1822], ["N", 0.6667, 0.8333, 0.1822], ["N", 0.5, 0.0, 0.1822], ["N", 0.6667, 0.3333, 0.1822], ["N", 0.8333, 0.6667, 0.1822], ["N", 0.8333, 0.1667, 0.1822], ["Ga", 0.0, 0.5, 0.2245], ["Ga", 0.1667, 0.8333, 0.2245], ["Ga", 0.0, 0.0, 0.2245], ["Ga", 0.1667, 0.3333, 0.2245], ["Ga", 0.3333, 0.6667, 0.2245], ["Ga", 0.3333, 0.1667, 0.2245], ["Ga", 0.5, 0.5, 0.2245], ["Ga", 0.6667, 0.8333, 0.2245], ["Ga", 0.5, 0.0, 0.2245], ["Ga", 0.6667, 0.3333, 0.2245], ["Ga", 0.8333, 0.6667, 0.2245], ["Ga", 0.8333, 0.1667, 0.2245], ["N", 0.1667, 0.6667, 0.2384], ["N", 0.3333, 1.0, 0.2384], ["N", 0.1667, 0.1667, 0.2384], ["N", 0.3333, 0.5, 0.2384], ["N", 0.5, 0.8333, 0.2384], ["N", 0.5, 0.3333, 0.2384], ["N", 0.6667, 0.6667, 0.2384], ["N", 0.8333, 1.0, 0.2384], ["N", 0.6667, 0.1667, 0.2384], ["N", 0.8333, 0.5, 0.2384], ["N", 0.0, 0.8333, 0.2384], ["N", 1.0, 0.3333, 0.2384], ["H", 0.3333, 1.0, 0.2604], ["H", 0.1667, 0.1667, 0.2604], ["H", 0.3333, 0.5, 0.2604], ["H", 0.5, 0.8333, 0.2604], ["H", 0.6667, 0.6667, 0.2604], ["H", 0.6667, 0.1667, 0.2604], ["H", 0.8333, 0.5, 0.2604], ["H", 0.0, 0.8333, 0.2604], ["H", 1.0, 0.3333, 0.2604], ["Ga", 0.614, 0.994, 0.8873], ["N", 0.4885, 0.675, 0.9155], ["O", 0.1197, 0.3204, 0.9622], ["O", 0.9411, 0.4011, 0.7473], ["Ga", 0.9428, 0.2203, 0.8798], ["Ga", 0.5418, 0.7284, 0.6684], ["O", 0.6733, 0.3574, 0.7568], ["N", 0.3782, 0.6687, 0.8645], ["B", 0.4028, 0.7968, 0.8494], ["O", 0.9536, 0.1518, 0.917], ["B", 0.8493, 0.7736, 0.7721], ["O", 0.9491, 0.3723, 0.9], ["Ga", 0.3414, 0.5218, 0.9368], ["O", 0.2515, 0.4101, 0.7939], ["O", 0.9767, 0.8104, 0.6998], ["O", 0.2994, 0.0837, 0.8436], ["Ga", 0.8068, 0.8189, 0.7077], ["O", 0.8317, 0.4952, 0.7041], ["O", 0.3257, 0.9627, 0.6846], ["N", 0.8232, 0.6583, 0.9587], ["Ga", 0.5335, 0.2449, 0.7844], ["Ga", 0.9659, 0.3175, 0.9401], ["B", 0.0148, 0.808, 0.7299], ["Ga", 0.93, 0.7731, 0.8793], ["Ga", 0.5184, 0.5215, 0.7156], ["O", 0.3617, 0.6947, 0.6455], ["Ga", 0.9084, 0.4986, 0.8819], ["N", 0.0615, 0.8996, 0.854], ["O", 0.4341, 0.8549, 0.9056], ["O", 0.1483, 0.9246, 0.7396], ["O", 0.4595, 0.477, 0.9609], ["O", 0.6336, 0.1424, 0.9072], ["O", 0.9479, 0.516, 0.7978], ["N", 0.4965, 0.5654, 0.753], ["O", 0.687, 0.8679, 0.6452], ["Ga", 0.6835, 0.0204, 0.7134], ["O", 0.6539, 0.6696, 0.8811], ["O", 0.7381, 0.445, 0.9006], ["Ga", 0.1197, 0.6486, 0.9327], ["O", 0.3507, 0.6699, 0.9628], ["Ga", 0.0052, 0.8248, 0.6604], ["O", 0.8038, 0.6373, 0.78], ["N", 0.5123, 0.0524, 0.6466], ["N", 0.2356, 0.6001, 0.9105], ["N", 0.5035, 0.0708, 0.8012], ["Ga", 0.0457, 0.6734, 0.8264], ["B", 0.6052, 0.3762, 0.8888], ["N", 0.3501, 0.8122, 0.7492], ["N", 0.8628, 0.878, 0.7921], ["Ga", 0.5947, 0.2657, 0.7211], ["Ga", 0.8817, 0.3608, 0.7096], ["Ga", 0.1786, 0.5153, 0.873], ["O", 0.2643, 0.3381, 0.9199], ["O", 0.5281, 0.8512, 0.6974], ["N", 0.0256, 0.3318, 0.6922], ["O", 0.8885, 0.812, 0.7436], ["O", 0.015, 0.686, 0.7425], ["Ga", 0.7227, 0.5168, 0.676], ["O", 0.7717, 0.1208, 0.8623], ["Ga", 0.4158, 0.4164, 0.7798], ["Ga", 0.5121, 0.9524, 0.7712], ["N", 0.7034, 0.1975, 0.7017], ["Ga", 0.9206, 0.0848, 0.7877], ["N", 0.6363, 0.3239, 0.9587], ["N", 0.865, 0.1991, 0.6482], ["O", 0.2174, 0.6653, 0.6963], ["Ga", 0.1878, 0.3052, 0.8271], ["O", 0.6994, 0.8896, 0.9018], ["Ga", 0.8018, 0.4925, 0.9447], ["B", 0.6205, 0.7406, 0.9006], ["B", 0.9855, 0.3369, 0.6607], ["O", 0.7537, 0.0245, 0.8076], ["O", 0.357, 0.4964, 0.6884], ["B", 0.897, 0.375, 0.807], ["O", 0.8634, 0.6289, 0.8444], ["N", 0.6557, 0.6641, 0.6913], ["O", 0.6731, 0.0066, 0.7519], ["Ga", 0.0834, 0.3757, 0.7676], ["Ga", 0.2827, 0.1192, 0.733], ["N", 0.3892, 0.3913, 0.8495], ["Ga", 0.6825, 0.1945, 0.661], ["Ga", 0.4749, 0.3306, 0.9447], ["N", 0.2414, 0.3277, 0.6466], ["O", 0.1952, 0.1025, 0.8869], ["O", 0.2212, 0.5096, 0.7444], ["O", 0.364, 0.2343, 0.7675], ["Ga", 0.6354, 0.1584, 0.9452], ["O", 0.8421, 0.6639, 0.6476], ["N", 0.8433, 0.0046, 0.7013], ["O", 0.4881, 0.3333, 0.9046], ["Ga", 0.2842, 0.2925, 0.8831], ["Ga", 0.0206, 0.162, 0.7145], ["B", 0.385, 0.708, 0.8994], ["O", 0.4821, 0.5347, 0.6456], ["O", 0.1375, 0.7865, 0.6442], ["Ga", 0.1832, 0.8037, 0.763], ["B", 0.3884, 0.0372, 0.6604], ["Ga", 0.3616, 0.8486, 0.7079], ["O", 0.5496, 0.3831, 0.7], ["O", 0.5348, 0.9165, 0.85], ["Ga", 0.1461, 0.1787, 0.9434], ["N", 0.9761, 0.4887, 0.9546], ["O", 0.5042, 0.987, 0.9614], ["B", 0.4997, 0.3665, 0.8398], ["B", 0.3551, 0.4471, 0.6595], ["O", 0.8073, 0.1842, 0.9609], ["O", 0.4423, 0.1035, 0.7337], ["N", 0.0381, 0.4687, 0.6465], ["O", 0.0766, 0.1217, 0.8116], ["Ga", 0.0338, 0.9328, 0.8156], ["N", 0.1368, 0.8381, 0.8006], ["Ga", 0.6731, 0.8313, 0.8049], ["O", 0.0453, 0.5443, 0.8529], ["N", 0.1906, 0.1724, 0.7064], ["O", 0.1408, 0.8036, 0.9557], ["Ga", 0.1923, 0.1566, 0.6662], ["O", 0.9112, 0.8554, 0.9114], ["N", 0.0142, 0.9989, 0.6486], ["O", 0.0087, 0.1883, 0.7545], ["N", 0.0027, 0.0004, 0.9582], ["O", 0.5947, 0.3613, 0.8587], ["O", 0.692, 0.3642, 0.6482], ["N", 0.5439, 0.3948, 0.8092], ["O", 0.7675, 0.3031, 0.8181], ["Ga", 0.1792, 0.6499, 0.6576], ["Ga", 0.8558, 0.0224, 0.6599], ["O", 0.5007, 0.7866, 0.79], ["Ga", 0.3985, 0.6633, 0.7587], ["O", 0.997, 0.6676, 0.9022], ["Ga", 0.5019, 0.8272, 0.9438], ["Ga", 0.8656, 0.5138, 0.7584], ["Ga", 0.7189, 0.5676, 0.8169], ["Ga", 0.8438, 0.9642, 0.9322], ["Ga", 0.1965, 0.4901, 0.7051], ["Ga", 0.3214, 0.9637, 0.8198], ["Ga", 0.6737, 0.1115, 0.8275], ["B", 0.1868, 0.0278, 0.8629], ["O", 0.6227, 0.6672, 0.8243], ["O", 0.3108, 0.1812, 0.9597], ["O", 0.2941, 0.8003, 0.8372], ["N", 0.1272, 0.3238, 0.8639], ["O", 0.3212, 0.1092, 0.6477], ["O", 0.9785, 0.3146, 0.8017], ["Ga", 0.9805, 0.8199, 0.9453], ["O", 0.6815, 0.8735, 0.9591], ["Ga", 0.4976, 0.595, 0.8556]]}, "definitions": "The barrier for holes is the channel's valence edge less the insulator's, and that for electrons is the insulator's conduction edge less the channel's. By our own rule, the glass's valence edge passes over one filled level for every 20 anions, which in oxides usually puts it 0.2 to 0.7 eV under the highest, and with nitrogen can put it further. Its conduction edge passes over up to as many empty levels that are spread over fewer than ten atoms.", "run_times": ["r²SCAN and HSE06 on the channel's crystal (4 atoms): 11 s on 16 vCPUs (Intel Xeon).", "melt, quench and vibrations of the glass with PET-MAD, 6 runs (129 atoms): 1,015 to 3,380 s each on 4 vCPUs (AMD EPYC, Intel Xeon).", "r²SCAN relaxation of the glass in the DFT code, 6 runs (129 atoms): 356 to 575 s each on 16 vCPUs (Intel Xeon).", "levels of the glass in the DFT code, once with HSE06 and twice with dielectric-dependent PBE0, 6 runs (129 atoms): 550 to 1,030 s each on 16 vCPUs (Intel Xeon).", "melt and quench of the insulator on the channel with PET-MAD, 10 runs (314 atoms): 778 to 2,896 s each on 16 vCPUs (AMD EPYC, Intel Xeon).", "r²SCAN relaxation of the stack in the DFT code, 10 runs (404 atoms): 396 to 1,041 s each on 16 vCPUs (Intel Xeon)."]}